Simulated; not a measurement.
{"formula": "Cu2SnS3", "space_group": "Cc", "property": "a U for most anions' p and metals' d shells, and the gap", "method": {"name": "ACBN0, starting from the crystal as relaxed in HSE06", "program": "Octopus 16.4; Quantum ESPRESSO 7.5", "run_in": "PBEsol+U by ACBN0", "as_run": ["Octopus calculated a U, less its J, for each shell below, from its own orbitals and occupations by ACBN0, self-consistently in PBEsol, without spin or spin–orbit coupling and with no atom moved."], "by_quantity": ["band gap: PBEsol with ACBN0's U's"], "in_general": "ACBN0 gives most anions' p shells and most metals' filled or filling d shells a U, from their Hartree–Fock energy, self-consistently in PBEsol without spin–orbit coupling. Its orbitals aren't orthogonalised, which can change gaps by 1 eV. A magnet starts from its ground state's order, and its orbitals' states aren't searched. On 67 crystals, four magnetic, our tests missed measured gaps by 0.5 eV on average, and by up to 2.4. Octopus calculates the U's and the bands, and Quantum ESPRESSO checks the gap with the same U's. Our own scripts read the gaps from them."}, "notes": ["Octopus calculated a U, less its J, for each shell below, from its own orbitals and occupations by ACBN0, self-consistently in PBEsol, without spin or spin–orbit coupling and with no atom moved.", "The band edges were sought on the k-mesh, and at the ground state's own edges and nearest valleys."], "structure": {"cell": {"a": 6.679, "b": 11.583, "c": 6.696, "beta": 109.45}, "sites": [["Cu", "4a", 0, 0.083, 0], ["Cu", "4a", 0.0138, 0.248, 0.4997], ["Sn", "4a", 0.0263, 0.4082, 0.0186], ["S", "4a", 0.3794, 0.0863, 0.1249], ["S", "4a", 0.3816, 0.2561, 0.634], ["S", "4a", 0.4036, 0.4154, 0.1332]], "relaxed_in": "HSE06", "starting_structure": "a measured one from the Crystallography Open Database"}, "values": {"band_gap_by_ACBN0_in_eV": 0.41, "mean_U_of_the_most_electronegative_anion's_p_shell_by_ACBN0_in_eV": 2.3}, "notes_on_the_results": {"notes": ["Hubbard U: Cu1 3d 6.61, Cu2 3d 6.59, Sn 4d 17.13, S1 3p 2.49, S2 3p 2.30 and S3 3p 2.26 eV. No other shell gets one. A state counts towards a U by its share on that shell, so the U is smaller, often by half, where the shell's band mixes with another.", "Band gap: those U's give 0.41 eV (Quantum ESPRESSO, which checks it, gives 0.42 eV). It is direct. In plain PBEsol, on the same structure, there is no gap."]}, "run_times": {"this_calculation": ["Octopus, PBEsol ACBN0 self-consistent DFT+U ground state with a second run without U (12 atoms, 2×2×2 k-mesh, 40×40×40 real-space grid): 20 min on 16 vCPUs (Intel Xeon)."]}}